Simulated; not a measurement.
{"reaction": "Zr(NEtMe)4 → Zr(NEtMe)3 + NEtMe", "what": "Loss of NEtMe from tetrakis(ethylmethylamido)zirconium (TEMAZ) as a radical, in the gas", "ligands": {"NEtMe": "ethylmethylamido"}, "about": "Each species is calculated as one uncharged molecule in vacuum, in its lowest form found, whatever its form in a real solid, liquid or vapour. Molecules are chosen to fill series, and some have never been made.", "series": ["Loss of NEtMe from M(NEtMe)4 as a radical, in the gas", "Loss of X from ZrX4 as a radical, in the gas", "Loss of NEtMe from Zr(NEtMe)3Z as a radical, in the gas", "Loss of NEtMe from Zr(NEtMe)Z3 as a radical, in the gas", "Loss of NEtMe from Zr(NEtMe)ₙCp₄₋ₙ as a radical, in the gas"], "method": {"program": "The DFT code, in Gaussian basis sets, with all electrons and scalar relativity (X2C).", "structures": "Shapes, conformers and spins were searched with the learned potential OrbMol-v2. The lowest few of each spin were then relaxed in PBE0-D3(BJ), which also gave the harmonic vibrations. That used x2c-TZVPPall on C and H, and the energies' basis on other atoms.", "energies": "Single points on those structures, each with a search for lower electronic states, in x2c-TZVPPall (quadruple zeta from K on) with added diffuse functions, and with no counterpoise correction. Open shells are unrestricted, and so is a singlet where that lowers it. Each species has the spin that is lowest in ωB97M-V, which is the main method. ωB97M(2) is a double hybrid. Its second-order term can fail badly for a partly filled d shell, above all in the first row.", "thermal_terms": "An ideal gas at 1 bar, of rigid rotors with PBE0-D3(BJ)'s unscaled harmonic vibrations. The entropy of modes under about 100 cm⁻¹ is damped by Grimme's formula. Only one conformer counts, so entropies and free energies of floppy molecules are rough. All the methods share these terms, and the spin–orbit shift.", "charges_and_bond_orders": "Intrinsic charges and spin populations come from the DFT code's own form of intrinsic atomic orbitals, and bond orders are Wiberg–Mayer indices in similar orbitals.", "spin_orbit_coupling": "Its shift is that of self-consistent two-component PBE0, in a triple-zeta basis with spin–orbit core potentials on heavy atoms. A light degenerate radical has its first-order lowering instead, and a free F, Cl or Br atom has its hydride's shift plus that lowering (an atom's from the DFT code's built-in PBE atom)."}, "check_against_measurements": "This reaction counts as unchecked, as the check had too few cases like it. On 30 measured transition metals' bond enthalpies (nearly all to F, Cl or methyl, and none of them to Zr or Hf), ωB97M-V is off by a mean of 18 kJ/mol (4.8%), and passes the marks that were set beforehand.", "check_of_the_search": "Of 139 random reactions that were searched again, with 2.5 times the effort and other random starts, 0 of 263 species and 2 of 32 saddles came out over 4 kJ/mol lower. The largest fall in a barrier was 41 kJ/mol (13%). The reaction enthalpies moved by a mean of 0.1 kJ/mol (0.04%). That leaves out 1 whose repeat hadn't ended.", "products_less_reactants": {"enthalpy_at_298_K_kJ_per_mol": {"ωB97M-V": 372.9, "PBE0-D3(BJ)": 355.8, "r²SCAN-D4": 342.8, "ωB97M(2)": 375.2}, "agreement": "The 4 values agree on its sign. They span 32 kJ/mol, or 9% of ωB97M-V's.", "its_parts_kJ_per_mol": {"ωB97M-V electronic energy": 384.3, "spin–orbit shift": 0.0, "PBE0-D3(BJ) zero-point energy": -12.0, "heating to 298 K": 0.7}, "PBE0-D3(BJ)_entropy_at_298_K_J_per_mol_K": 206, "ωB97M-V_Gibbs_energy_at_1_bar_kJ_per_mol": {"298 K": 312, "500 K": 269, "700 K": 226}, "D3(BJ)_dispersion's_part_of_PBE0's_value_kJ_per_mol": 29.6}, "the_broken_bond_in_PBE0-D3(BJ)": {"ligand": "NEtMe", "distances_Å": {"Zr–N": 2.067}, "bond_order": 0.92, "relaxed_force_constant_N_per_m": 260, "ligand's_intrinsic_charge_e": -0.35, "ligand's_Bader_charge_e": -0.6, "electronic_energy_to_part_the_unrelaxed_fragments_kJ_per_mol": 397, "their_relaxation_afterwards_kJ_per_mol": {"the rest": -29, "the ligand": -2}}, "ceilings_on_the_rate": {"method": "A rough ceiling, as no path was searched: the equilibrium constant, times the rate at which the two products would rejoin if every collision of hard spheres 5 Å across did so, and at most kT/h. A barrier to rejoining, a change of spin or the need to line up makes the real rate lower, perhaps by powers of ten. It's the forward rate alone, in the high-pressure limit, so a small molecule at a reactor's pressure can be far slower, and a surface far faster. The rates aren't checked against measurements, and an error of 10 kJ/mol changes one 8-fold at 300 °C. The methods share their entropies, whose error can be tenfold too, and isn't in the spread.", "200 °C": {"log10_of_the_rate_per_s": {"ωB97M-V": -20.5, "PBE0-D3(BJ)": -18.6, "r²SCAN-D4": -17.2, "ωB97M(2)": -20.8}, "spread_across_methods_in_powers_of_ten": 3.6, "in_ωB97M-V": {"set_by": "the products' parting", "ΔH_kJ_per_mol": 371, "log10_of_the_prefactor_of_exp(−ΔH/RT)_per_s": 20.4}}, "300 °C": {"log10_of_the_rate_per_s": {"ωB97M-V": -13.4, "PBE0-D3(BJ)": -11.8, "r²SCAN-D4": -10.6, "ωB97M(2)": -13.6}, "spread_across_methods_in_powers_of_ten": 3.0, "in_ωB97M-V": {"set_by": "the products' parting", "ΔH_kJ_per_mol": 370, "log10_of_the_prefactor_of_exp(−ΔH/RT)_per_s": 20.4}}, "400 °C": {"log10_of_the_rate_per_s": {"ωB97M-V": -8.3, "PBE0-D3(BJ)": -7.0, "r²SCAN-D4": -6.0, "ωB97M(2)": -8.5}, "spread_across_methods_in_powers_of_ten": 2.5, "in_ωB97M-V": {"set_by": "the products' parting", "ΔH_kJ_per_mol": 369, "log10_of_the_prefactor_of_exp(−ΔH/RT)_per_s": 20.3}}}, "species": [{"species": "Zr(NEtMe)4", "name": "tetrakis(ethylmethylamido)zirconium (TEMAZ)", "formula": "C12H32N4Zr", "spin": "singlet", "starts_relaxed": {"by the learned potential": 52, "by DFT, until clearly higher": 2}, "in_PBE0-D3(BJ)": {"bonds_to_the_centre": [{"ligand": "NEtMe", "count": 3, "distances_Å": {"Zr–N": 2.064}, "bond_order": 0.93, "relaxed_force_constant_N_per_m": 265, "ligand's_intrinsic_charge_e": -0.35}, {"ligand": "NEtMe", "count": 1, "distances_Å": {"Zr–N": 2.049}, "bond_order": 0.95, "relaxed_force_constant_N_per_m": 270, "ligand's_intrinsic_charge_e": -0.33}], "angles_degrees": {"N–Zr–N": [107, 109, 110, 115]}, "centre's_charge_e": {"intrinsic": 1.38, "Bader": 2.4}, "dipole_moment_D": 0.12, "highest_filled_level_eV": -5.66, "orbital_gap_eV": 5.41, "zero_point_energy_kJ_per_mol": 1151.9, "entropy_at_298_K_J_per_mol_K": 717, "strongest_harmonic_infrared_bands_[cm⁻¹,km/mol]": [[1256, 176], [2938, 201], [2950, 157], [2959, 583], [2996, 122]], "atoms_Å": "Zr 0.000 0.000 0.000; C -2.380 0.762 2.102; C -1.991 -0.688 2.322; N -0.981 -1.154 1.402; C -0.647 -2.534 1.654; H -3.169 1.055 2.795; H -1.531 1.432 2.255; H -2.756 0.924 1.087; H -2.890 -1.319 2.234; H -1.645 -0.812 3.362; H -1.522 -3.192 1.543; H 0.122 -2.886 0.964; H -0.261 -2.682 2.674; C 3.930 -1.613 0.021; C 3.021 -0.665 -0.751; N 1.624 -1.028 -0.728; C 1.327 -2.239 -1.454; H 3.915 -2.618 -0.402; H 4.963 -1.260 -0.003; H 3.615 -1.684 1.064; H 3.121 0.344 -0.340; H 3.375 -0.606 -1.794; H 1.737 -3.141 -0.980; H 0.244 -2.388 -1.530; H 1.716 -2.204 -2.484; C 1.752 0.782 2.604; C 1.340 2.068 1.915; N 0.622 1.849 0.683; C 0.241 3.101 0.078; H 0.883 0.173 2.867; H 2.406 0.181 1.966; H 2.299 0.996 3.523; H 0.727 2.667 2.611; H 2.238 2.677 1.719; H -0.399 3.699 0.745; H -0.317 2.939 -0.846; H 1.117 3.720 -0.165; C -0.566 0.055 -3.960; C -0.683 0.924 -2.715; N -1.288 0.281 -1.569; C -2.672 -0.064 -1.748; H -0.067 0.602 -4.763; H 0.013 -0.844 -3.744; H -1.546 -0.251 -4.329; H -1.237 1.844 -2.967; H 0.328 1.259 -2.438; H -3.076 -0.484 -0.825; H -3.278 0.817 -2.010; H -2.832 -0.811 -2.536"}}, {"species": "Zr(NEtMe)3", "name": "tris(ethylmethylamido)zirconium", "formula": "C9H24N3Zr", "spin": "doublet", "⟨S²⟩_in_ωB97M-V": 0.752, "starts_relaxed": {"by the learned potential": 48, "by DFT, until clearly higher": 2}, "in_PBE0-D3(BJ)": {"bonds_to_the_centre": [{"ligand": "NEtMe", "count": 1, "distances_Å": {"Zr–N": 2.057}, "bond_order": 0.96, "relaxed_force_constant_N_per_m": 265, "ligand's_intrinsic_charge_e": -0.34}, {"ligand": "NEtMe", "count": 2, "distances_Å": {"Zr–N": 2.034}, "bond_order": 1.02, "relaxed_force_constant_N_per_m": 276, "ligand's_intrinsic_charge_e": -0.3}], "angles_degrees": {"N–Zr–N": [113, 115, 119]}, "centre's_charge_e": {"intrinsic": 0.97, "Bader": 1.83}, "centre's_intrinsic_spin_population": 1.01, "dipole_moment_D": 0.55, "highest_filled_level_eV": -3.8, "orbital_gap_eV": 3.03, "zero_point_energy_kJ_per_mol": 862.3, "entropy_at_298_K_J_per_mol_K": 608, "strongest_harmonic_infrared_bands_[cm⁻¹,km/mol]": [[1280, 205], [2948, 251], [2961, 224], [2968, 210], [2993, 109]], "atoms_Å": "Zr 0.000 0.000 0.000; C -2.343 0.497 2.123; C -2.572 -0.866 1.499; N -1.645 -1.157 0.431; C -1.953 -2.411 -0.209; H -3.076 0.693 2.906; H -1.351 0.577 2.577; H -2.437 1.288 1.372; H -3.603 -0.913 1.115; H -2.510 -1.641 2.282; H -2.955 -2.404 -0.663; H -1.232 -2.638 -0.998; H -1.926 -3.248 0.504; C 3.333 -0.688 -1.068; C 2.288 -0.907 -2.140; N 0.956 -0.593 -1.695; C -0.031 -0.796 -2.731; H 3.107 -1.276 -0.175; H 4.320 -0.980 -1.430; H 3.379 0.362 -0.774; H 2.539 -0.301 -3.024; H 2.325 -1.955 -2.479; H -0.060 -1.839 -3.079; H -1.041 -0.548 -2.370; H 0.150 -0.156 -3.605; C 1.083 -1.264 3.143; C 1.599 0.128 2.842; N 1.219 0.575 1.531; C 1.821 1.831 1.155; H -0.007 -1.304 3.096; H 1.472 -1.984 2.420; H 1.389 -1.581 4.142; H 1.238 0.831 3.611; H 2.697 0.134 2.928; H 1.523 2.661 1.810; H 1.513 2.125 0.135; H 2.920 1.780 1.152"}}, {"species": "NEtMe", "name": "ethylmethylaminyl radical", "formula": "C3H8N", "smiles": "CC[N]C", "spin": "doublet", "⟨S²⟩_in_ωB97M-V": 0.754}], "run_times": ["search over shapes, conformers and spins, with the learned potential OrbMol-v2, 3 runs (12 to 49 atoms): 22 to 840 s each on 4 vCPUs (AMD EPYC, Intel Xeon).", "PBE0-D3(BJ) relaxations and vibrations, in the DFT code (49 atoms): 423 s on 32 vCPUs (AMD EPYC).", "single points in four functionals, with PBE0's charges and bond orders, in the DFT code (49 atoms): 166 s on 32 vCPUs (AMD EPYC).", "PBE0-D3(BJ) relaxations and vibrations, in the DFT code (37 atoms): 733 s on 16 vCPUs (AMD EPYC).", "single points in four functionals, with PBE0's charges and bond orders, in the DFT code (37 atoms): 289 s on 16 vCPUs (AMD EPYC).", "PBE0-D3(BJ) relaxations and vibrations, in the DFT code (12 atoms): 32 s on 4 vCPUs (AMD EPYC).", "single points in four functionals, with PBE0's charges and bond orders, in the DFT code (12 atoms): 47 s on 4 vCPUs (AMD EPYC).", "PBE0 single points without and with spin–orbit coupling, in the DFT code, 2 runs (37 to 49 atoms): 25 to 144 s each on 16 vCPUs (AMD EPYC).", "PBE0 single points without and with spin–orbit coupling, in the DFT code (12 atoms): 33 s on 4 vCPUs (AMD EPYC).", "PBE0-D3(BJ) single points of the two unrelaxed fragments, in the DFT code (37 atoms): 18 s on 16 vCPUs (AMD EPYC)."]}